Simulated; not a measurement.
{"formula": "NbAl3", "space_group": "I4/mmm", "property": "relaxed structure and ground state", "method": {"name": "LDA", "program": "dft", "in_general": "The crystal is relaxed with density functional theory in a plane-wave PAW code, using LDA, the local density approximation, with spin. DFT starts from a learned potential's guess (PET-MAD or PET-OMat) where that lies near the starting structure, and from the starting structure too where the guess goes far. A few collinear magnetic orders are tried wherever a moment survives, and the relaxation keeps the starting symmetry unless such an order lowers it. All this is at 0 K, for perfectly ordered crystals, without zero-point energy, spin–orbit coupling, a Hubbard U or long-range dispersion forces.", "caveats": ["Its PAW files were made for PBE, and in tests two programs' LDA formation energies typically differed by 0.01 eV per atom, and by 0.02 in oxides."]}, "values": {"volume_Å3_per_atom": 15.3, "density_g_per_cm3": 4.72, "formation_energy_eV_per_atom": -0.434, "band_gap_eV": 0.0, "magnetic_order": "none"}, "structure": {"cell": {"a": 3.793, "c": 8.509}, "sites": [["Nb", "2a", 0, 0, 0], ["Al", "2b", 0, 0, 0.5], ["Al", "4d", 0, 0.5, 0.25]], "relaxed_in": "LDA", "starting_structure": "a calculated one from the Materials Project", "before_relaxation": {"space_group": "I4/mmm", "cell": {"a": 3.834, "c": 8.585}, "sites": [["Nb", "2a", 0, 0, 0], ["Al", "2b", 0, 0, 0.5], ["Al", "4d", 0, 0.5, 0.25]]}}, "notes_on_the_results": {"notes": ["Relaxed NbAl₃: space group I4/mmm, 4 atoms in the primitive cell, 15.30 Å³ per atom, 4.72 g/cm³", "Neighbours: Nb has 12 Al (4 at 2.68 and 8 at 2.85 Å) [cuboctahedron]. Al1 has 4 Nb at 2.68 Å and 8 Al at 2.85 Å [cuboctahedron]. Al2 has 8 Al (4 at 2.68 and 4 at 2.85 Å) and 4 Nb at 2.85 Å [cuboctahedron]. The shortest Nb–Nb distance is 3.79 Å.", "Formation energy: −0.434 eV per atom, from bcc Nb (space group Im-3m) and fcc Al (space group Fm-3m).", "Magnetism: no moments survive from a start with parallel spins.", "Band gap (LDA): none, as the valence and conduction bands overlap, by at least 0.35 eV. The density of states at the Fermi level, averaged over about 0.1 eV, is 0.14 per eV per atom."]}, "run_times": {"this_calculation": ["LDA single point, 3 runs (4 atoms): from 3 s (147 k-points, spin-polarised) to 4 s (512 k-points, light settings) on 4 vCPUs (AMD EPYC), summing to 11 s.", "LDA relaxation (4 atoms, 600 k-points, 5 steps): 10 s on 4 vCPUs (AMD EPYC).", "LDA relaxation (4 atoms, 3,888 k-points, 5 steps): 3 s on 16 vCPUs (AMD EPYC).", "LDA single point with band energies, 4 runs (4 atoms, 864 k-points): from 4 s (bands at 24 k-points) to 8 s (bands at 992 k-points) on 4 vCPUs (AMD EPYC), summing to 22 s.", "Together these used 3.7 vCPU-minutes."]}}